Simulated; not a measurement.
{"material": "Fm-3m NdTe(100) on P-3m1 TiSe₂(0001)", "family": "joints between two conductors", "design": {"substrate": "TiSe2", "film": "NdTe", "fit": 1}, "method": "One abrupt interface between two stoichiometric slabs in vacuum, at 0 K, with the film strained to the substrate. Indices are on the axes of each space group's standard setting. Each crystal was relaxed beforehand in r²SCAN+rVV10 in VASP. The learned potential PET-MAD ranked its faces and endings, and with D3 chose the arrangement, and but for magnetic metals and some other magnets set the film's thinning and inner displacements and each slab's far face, which DFT holds as they are. r²SCAN+rVV10 in our DFT code (PAW, 480 eV, dipole correction) relaxed up to 6 Å on each side of the interface, and the same atoms of each slab alone, for up to three pairs of endings. The values are those of the pair with the highest work of separation less the cost of its two cuts, which is the potential's less what the bare slabs gain in DFT.", "check_against_measurements": {"summary": "The works were compared with published values for 30 pairs. The 6 pairs of solid elements, whose values rest on estimated surface energies, were 0.27 J/m² off (root mean square), but the 24 of a metal on a carbide, nitride or boride, mostly measured as liquid drops and then raised by 28% (the median by which the solid metals' calculated surface energies exceed their liquids' measured surface tensions), were 1.3 J/m² too high on average, and their differences hardly beat predicting none (1.15 against 1.26 J/m²). The work functions of 41 faces, nearly all of elements, were 0.31 eV off, and 0.11 eV too low on average. Works between other compounds, and the distance, are unchecked. About a fifth of the library was added after this comparison: most of its magnets, ordered alloys and semimetals, every crystal of over 24 atoms, and those with Pr, Nd or a noble gas.", "properties": {"work of separation": {"bar": "missed, with an error in a change of 1.18 J/m², against a bar of 0.45 and 1.44 for predicting no change", "least_change_taken_as_resolved": "1.45 J/m²"}, "contact potential": {"bar": "missed, with an error in a change of 0.41 eV, against a bar of 0.30 and 0.82 for predicting no change", "least_change_taken_as_resolved": "0.45 eV"}}}, "warnings": ["The 4f electrons of Nd are held in the core, as for a trivalent atom, by pslibrary's PAW files with an added f projector that was set by agreement with VASP.", "Nothing tests how far the two crystals would react in time, or whether this interface could be grown. Other faces, endings or oxygen contents can give very different values."], "caution": "Some of these results are doubtful; see the notes after them.", "substrate": {"formula": "TiSe2", "space_group": "P-3m1", "lattice_lengths_A": [3.546, 3.546, 6.074], "face": "(0001)", "cells_in_the_ending": 1, "outer_planes_before_relaxing": "Se, Ti at 1.5 Å", "on_the_relaxed_bare_face": "each element's outermost atom lies at a depth of 0.0 Å for Se and 1.5 Å for Ti", "bare_work_function_eV": 5.51}, "film": {"formula": "NdTe", "space_group": "Fm-3m", "lattice_lengths_A": [6.339, 6.339, 6.339], "face": "(100)", "cells_in_the_ending": 1, "outer_planes_before_relaxing": "NdTe, NdTe at 3.2 Å", "on_the_relaxed_bare_face": "each element's outermost atom lies at a depth of 0.0 Å for Te and 0.6 Å for Nd", "note": "The lattice lengths are the unstrained crystal's, and the bare levels the strained film's.", "bare_work_function_eV": 3.17}, "fit": "5 cells of NdTe(100) on 9 of TiSe₂(0001), with [001] along [1-100], in 98.0 Å² and 94 atoms; the film is strained by +0.7% and −3.1% in the plane and +0.5% along its normal", "values": {"work_of_separation_J_per_m2": 1.38, "shortest_distance_across_A": 2.83, "contact_potential_eV": -2.34}, "standard_errors": {}, "definitions": {"work_of_separation_J_per_m2": "The energy to part the interface into two relaxed slabs, with the film still strained.", "shortest_distance_across_A": "The shortest distance between an atom of the substrate and one of the film.", "contact_potential_eV": "The film's work function less the substrate's, on the bare faces that join."}, "search": ["the learned potential PET-MAD, with D3's dispersion, relaxed 32 placings, and has a work of separation of 1.61 J/m² for this one", "TiSe₂ ends, before relaxing and in one cell of its face, in Se, Ti at 1.5 Å", "NdTe ends, before relaxing and in one cell of its face, in NdTe, NdTe at 3.2 Å", "the potential has no spin, and was given La in place of Nd"], "other_endings": [], "bonding": "shortest distance across 2.83 Å (Nd–Se, the film's atom first); contacts within 1.17 times their covalent radii and 0.7 Å of both atoms' shortest: Nd–Se 14.3 per nm² at 2.83–3.54 Å", "structure": {"cell_A": [[0.0, 6.142, 0.0], [-15.958, -3.071, 0.0], [0.0, 0.0, 35.84]], "symbols": "Se Ti Se Se Ti Se Se Ti Se Se Ti Se Se Ti Se Se Ti Se Se Ti Se Se Ti Se Se Ti Se Se Ti Se Se Ti Se Se Ti Se Se Ti Se Se Ti Se Se Ti Se Se Ti Se Se Ti Se Se Ti Se Nd Te Nd Te Nd Te Nd Te Nd Te Nd Te Nd Te Nd Te Nd Te Nd Te Nd Te Nd Te Nd Te Nd Te Nd Te Nd Te Nd Te Nd Te Nd Te Nd Te", "substrate_atoms": 54, "positions_from_the_learned_potential_A": [[-12.41, 1.02, 6.76], [-14.19, -0.01, 8.28], [-14.19, 2.05, 9.8], [-12.39, 1.02, 12.72], [-14.19, 0.01, 14.19], [-14.2, 2.07, 15.85], [-8.87, 1.02, 6.76], [-10.65, -0.01, 8.28], [-10.64, 2.05, 9.8], [-8.84, 1.03, 12.76], [-10.61, 0.0, 14.21], [-10.73, 2.02, 15.86], [-10.64, -2.05, 6.76], [-12.42, 3.06, 8.28], [-12.41, -1.02, 9.8], [-10.62, 4.09, 12.74], [-12.43, 3.07, 14.17], [-12.38, -1.07, 15.74], [-5.32, 1.02, 6.76], [-7.1, -0.01, 8.28], [-7.1, 2.05, 9.8], [-5.33, 1.02, 12.74], [-7.07, 0.01, 14.25], [-7.15, 2.08, 15.85], [-7.09, 4.09, 6.76], [-8.87, 3.06, 8.28], [-8.87, -1.02, 9.8], [-7.11, 4.1, 12.75], [-8.87, 3.08, 14.25], [-8.8, -0.99, 15.85], [-1.78, 1.02, 6.76], [-3.55, -0.01, 8.28], [-3.55, 2.05, 9.8], [-1.76, 1.03, 12.7], [-3.52, -0.0, 14.17], [-3.58, 2.0, 15.74], [-3.55, 4.09, 6.76], [-5.33, 3.06, 8.28], [-5.32, -1.02, 9.8], [-3.56, 4.09, 12.72], [-5.35, 3.08, 14.2], [-5.21, 5.09, 15.86], [-14.19, -2.05, 6.76], [-0.01, 6.13, 8.28], [-0.0, 2.05, 9.8], [-14.19, -2.04, 12.7], [-0.0, 0.01, 14.19], [-15.96, -1.0, 15.75], [-0.0, 4.09, 6.76], [-1.78, 3.06, 8.28], [-1.78, 5.12, 9.8], [-15.96, 1.02, 12.71], [-1.77, 3.08, 14.19], [-1.74, 5.14, 15.85], [-12.74, 3.54, 28.57], [-12.74, 0.47, 29.08], [-12.73, 0.46, 25.69], [-12.73, 3.53, 25.47], [-12.73, 3.53, 22.31], [-12.73, 0.47, 22.29], [-12.71, 0.62, 18.02], [-12.72, 3.65, 19.12], [-3.16, 0.47, 28.57], [-3.16, 3.54, 29.08], [-3.16, 3.53, 25.69], [-3.16, 0.46, 25.47], [-3.16, 0.46, 22.31], [-3.16, 3.54, 22.29], [-3.18, 3.67, 18.03], [-3.18, 0.57, 19.12], [-15.93, 0.47, 28.57], [-15.93, -2.6, 29.08], [-15.93, -2.61, 25.69], [-15.93, 0.46, 25.47], [-15.93, 0.46, 22.32], [-15.92, -2.61, 22.27], [-15.94, -2.73, 18.07], [-15.92, 0.39, 19.12], [-9.55, 0.47, 28.57], [-9.55, 3.54, 29.08], [-9.54, 3.53, 25.69], [-9.54, 0.46, 25.47], [-9.54, 0.46, 22.34], [-9.54, 3.53, 22.27], [-9.47, 3.46, 18.13], [-9.57, 0.41, 19.15], [-6.36, 3.54, 28.57], [-6.35, 0.47, 29.08], [-6.35, 0.46, 25.69], [-6.35, 3.53, 25.47], [-6.36, 3.53, 22.34], [-6.35, 0.46, 22.27], [-6.43, 0.39, 18.13], [-6.32, 3.48, 19.15]], "relaxed_positions_A": [[-12.41, 1.02, 6.76], [-14.19, -0.01, 8.28], [-14.19, 2.05, 9.8], [-12.39, 1.02, 12.8], [-14.18, 0.01, 14.27], [-14.19, 2.07, 15.91], [-8.87, 1.02, 6.76], [-10.65, -0.01, 8.28], [-10.64, 2.05, 9.8], [-8.84, 1.02, 12.82], [-10.62, 0.01, 14.3], [-10.72, 2.04, 15.94], [-10.64, -2.05, 6.76], [-12.42, 3.06, 8.28], [-12.41, -1.02, 9.8], [-10.62, 4.09, 12.8], [-12.42, 3.08, 14.23], [-12.4, -1.08, 15.8], [-5.32, 1.02, 6.76], [-7.1, -0.01, 8.28], [-7.1, 2.05, 9.8], [-5.33, 1.02, 12.81], [-7.08, -0.0, 14.33], [-7.12, 2.06, 15.92], [-7.09, 4.09, 6.76], [-8.87, 3.06, 8.28], [-8.87, -1.02, 9.8], [-7.11, 4.09, 12.82], [-8.86, 3.06, 14.33], [-8.84, -1.02, 15.91], [-1.78, 1.02, 6.76], [-3.55, -0.01, 8.28], [-3.55, 2.05, 9.8], [-1.76, 1.02, 12.76], [-3.52, 0.01, 14.23], [-3.55, 2.0, 15.8], [-3.55, 4.09, 6.76], [-5.33, 3.06, 8.28], [-5.32, -1.02, 9.8], [-3.57, 4.09, 12.8], [-5.33, 3.08, 14.31], [-5.22, 5.11, 15.94], [-14.19, -2.05, 6.76], [-0.01, 6.13, 8.28], [-0.0, 2.05, 9.8], [-14.19, -2.05, 12.75], [0.0, -0.02, 14.24], [-15.96, -1.02, 15.79], [-0.0, 4.09, 6.76], [-1.78, 3.06, 8.28], [-1.78, 5.12, 9.8], [-15.96, 1.01, 12.76], [-1.77, 3.08, 14.28], [-1.75, 5.14, 15.91], [-12.74, 3.55, 28.46], [-12.74, 0.48, 28.96], [-12.74, 0.47, 25.57], [-12.74, 3.54, 25.35], [-12.74, 3.55, 22.27], [-12.74, 0.48, 22.19], [-12.69, 0.62, 18.05], [-12.72, 3.66, 19.13], [-3.17, 0.48, 28.46], [-3.17, 3.55, 28.96], [-3.16, 3.54, 25.57], [-3.16, 0.47, 25.35], [-3.16, 0.48, 22.28], [-3.16, 3.55, 22.19], [-3.22, 3.68, 18.06], [-3.18, 0.58, 19.13], [-15.93, 0.48, 28.46], [-15.93, -2.59, 28.96], [-15.93, -2.6, 25.57], [-15.93, 0.47, 25.35], [-15.93, 0.47, 22.27], [-15.93, -2.61, 22.19], [-15.94, -2.76, 18.07], [-15.93, 0.37, 19.11], [-9.55, 0.48, 28.46], [-9.55, 3.55, 28.96], [-9.55, 3.54, 25.57], [-9.55, 0.47, 25.35], [-9.55, 0.47, 22.3], [-9.54, 3.54, 22.17], [-9.47, 3.44, 18.18], [-9.56, 0.4, 19.16], [-6.36, 3.55, 28.46], [-6.36, 0.48, 28.96], [-6.36, 0.47, 25.57], [-6.36, 3.54, 25.35], [-6.35, 3.54, 22.3], [-6.36, 0.47, 22.17], [-6.43, 0.38, 18.19], [-6.34, 3.48, 19.16]], "largest_force_eV_per_A": 0.024}, "notes_on_the_results": {"warnings": ["TiSe₂ has few states at its Fermi level, which its faces, strain or doping can therefore move, and it's calculated without spin–orbit coupling."]}, "run_times": ["structure search with the learned potential PET-MAD and D3 (94 atoms): 111 s on 16 vCPUs (AMD EPYC).", "r²SCAN+rVV10 relaxation of a slab in our DFT code, 3 runs (40 to 94 atoms): 102 to 354 s each on 16 vCPUs (Intel Xeon).", "r²SCAN+rVV10 single point of a slab in our DFT code (94 atoms): 348 s on 60 vCPUs (Intel Xeon).", "r²SCAN+rVV10 single point of a slab in our DFT code, 2 runs (40 to 54 atoms): 129 to 140 s each on 16 vCPUs (Intel Xeon)."]}